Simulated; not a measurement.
{"formula": "C24H22Cu2I2N4", "space_group": "P-1", "property": "Bader charges", "method": {"name": "r²SCAN+rVV10, with Bader's analysis of the density", "program": "our DFT code", "known_error": "In our tests on over 100 crystals, our DFT code's and VASP's mean charges of an element differed by 0.01 e in the median, and by about 0.3 e at most, in perchlorates, where our DFT code's match a calculation with all the electrons."}, "notes": ["Sites are numbered by element in the order of the structure's list, and are given only where an element's atoms differ by 0.05 e or more.", "A Bader charge is not an oxidation state: in a salt it's usually smaller, and in an alloy it also counts how the atoms share the space.", "Our own script averages the atoms' charges, and gives any maximum of the density on a bond between two like atoms of a non-metal or metalloid to those atoms.", "The values leave out spin–orbit coupling.", "The remaining notes are on the crystal's structure and ground state.", "r²SCAN binds monovalent Cu in halides too weakly against divalent Cu and the metal, by 0.3 to 0.5 eV for each Cu atom in our tests against measurement. So it makes the real CuCl, CuBr and CuI unstable, and halides with less Cu too stable.", "r²SCAN+rVV10 puts Cu's and Ag's filled d levels too high, so such a compound's gap is typically 0.6 to 1.1 eV too narrow, and can close."], "structure": {"cell": {"a": 6.899, "b": 8.633, "c": 10.395, "alpha": 66.49, "beta": 86.43, "gamma": 78.12}, "sites": [["N", "2i", 0.1855, 0.2805, 0.256], ["N", "2i", 0.2244, 0.5426, 0.1098], ["H", "2i", 0.0506, 0.6283, 0.3217], ["H", "2i", 0.0629, 0.4113, 0.4365], ["H", "2i", 0.095, 0.8051, 0.0126], ["H", "2i", 0.2454, 0.0143, 0.155], ["H", "2i", 0.2214, 0.7503, 0.4357], ["H", "2i", 0.3504, 0.7481, 0.9799], ["H", "2i", 0.2947, 0.6129, 0.8157], ["H", "2i", 0.3126, 0.0794, 0.901], ["H", "2i", 0.2792, 0.7499, 0.1455], ["H", "2i", 0.3295, 0.3728, 0.7355], ["H", "2i", 0.4854, 0.2518, 0.4409], ["Cu", "2i", 0.0793, 0.104, 0.4089], ["C", "2i", 0.1463, 0.5003, 0.359], ["C", "2i", 0.1848, 0.4402, 0.2428], ["C", "2i", 0.2365, 0.7229, 0.0587], ["C", "2i", 0.2298, 0.278, 0.125], ["C", "2i", 0.25, 0.444, 0.0307], ["C", "2i", 0.2558, 0.143, 0.0809], ["C", "2i", 0.2843, 0.4836, 0.8889], ["C", "2i", 0.2922, 0.1809, 0.9398], ["C", "2i", 0.3027, 0.3487, 0.8451], ["C", "2i", 0.3319, 0.5013, 0.4292], ["C", "2i", 0.3437, 0.6398, 0.4637], ["C", "2i", 0.4906, 0.3613, 0.4662], ["I", "2i", 0.2003, 0.0081, 0.6601]], "relaxed_in": "r²SCAN+rVV10", "starting_structure": "a measured one from the Crystallography Open Database"}, "values": {"mean_charges_e": {"N": -1.32, "H": 0.06, "Cu": 0.44, "C": 0.16, "I": -0.46}, "charges_of_unlike_sites_e": {"C1": 0.03, "C2": 1.09, "C3": 0.33, "C4": 0.42, "C5": 0.37, "C6": -0.03, "C7": -0.01, "C8": -0.04, "C9": -0.04, "C10": -0.04, "C11": -0.06, "C12": -0.05}, "mean_basin_volumes_Å3": {"N": 12.3, "H": 6.3, "Cu": 17.1, "C": 9.8, "I": 47.6}}, "ground_state": {"method": "r²SCAN+rVV10", "program": "our DFT code", "energy_above_hull_meV_per_atom": 158, "magnetic_order": "none"}, "notes_on_the_results": {"notes": ["The remaining notes are on the crystal's structure and ground state.", "Its volume ends 6% smaller than in the measured structure from which it began. The calculation leaves out thermal and zero-point expansion."]}, "run_times": {"this_property": ["Our DFT code, r²SCAN+rVV10 single point with Bader charges (54 atoms, 72 k-points): 49 s on 16 vCPUs (AMD EPYC)."]}}